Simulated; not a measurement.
{"material": "P4₂/ncm AuBr(001) on Fm-3m CrN(100)", "family": "junctions of semiconductors and insulators", "design": {"substrate": "CrN", "film": "AuBr", "fit": 1}, "method": "One abrupt interface between two stoichiometric slabs in vacuum, at 0 K, with the film strained to the substrate. Indices are on the axes of each space group's standard setting. Each crystal was relaxed beforehand in r²SCAN+rVV10 in VASP. The learned potential PET-MAD ranked its faces and endings, and with D3 chose the arrangement, and but for magnetic metals and some other magnets set the film's thinning and inner displacements and each slab's far face, which DFT holds as they are. r²SCAN+rVV10 in our DFT code (PAW, 480 eV, dipole correction) relaxed up to 6 Å on each side of the interface, and the same atoms of each slab alone, for up to three pairs of endings. The values are those of the pair with the highest work of separation less the cost of its two cuts, which is the potential's less what the bare slabs gain in DFT. Band edges are those of the unstrained bulk crystals in HSE06, plus any spin–orbit shift from r²SCAN in VASP, lined up by the atoms' potentials in each slab's middle, and followed to the interface along any field there.", "check_against_measurements": {"summary": "The valence offsets were compared with published measurements on 103 pairs, whatever face was measured, and the conduction offsets on 40, many of them derived from measured gaps. They were 0.91 and 0.93 eV off (root mean square). Half of the valence offsets were within 0.38 eV, but 19 missed by over 1 eV, and the worst by 3.9 eV. Sorted afterwards, those with a face that is said to be made neutral by a partly filled plane, or with a warning of a field, did no better than predicting no change, and those with a gap of over 6 eV were about 1.2 eV off. The work and the dipole are unchecked. About a fifth of the library was added after this comparison: most of its magnets, ordered alloys and semimetals, every crystal of over 24 atoms, and those with Pr, Nd or a noble gas.", "properties": {"valence offset": {"bar": "missed, with a mean error in a change of 0.92 eV, against a bar of 0.35 and 1.76 for predicting no change", "least_change_taken_as_resolved": "0.95 eV"}, "conduction offset": {"bar": "missed, with a mean error in a change of 0.70 eV, against a bar of 0.35 and 1.42 for predicting no change", "least_change_taken_as_resolved": "0.95 eV"}}}, "known_limit": "Our DFT code often warns that a k-mesh, which is shifted off Γ, lacks the crystal's symmetry. For 107 bulk crystals with that warning, the HSE06 gaps were within 0.1 eV of VASP's. Its effect on the slabs is untested.", "warnings": ["Real CrN has another antiferromagnetic order than this one.", "HSE06 can miss a magnet's gap by over 1 eV. It makes those of iron(III)'s and chromium(III)'s oxides too wide, and those of manganese(II)'s compounds too narrow.", "Nothing tests how far the two crystals would react in time, or whether this interface could be grown. Other faces, endings or oxygen contents can give very different values."], "caution": "Some of these results are doubtful; see the notes after them.", "substrate": {"formula": "CrN", "space_group": "Fm-3m", "lattice_lengths_A": [4.15, 4.15, 4.15], "face": "(100)", "cells_in_the_ending": 1, "outer_planes_before_relaxing": "Cr₂N₂, Cr₂N₂ at 2.1 Å", "on_the_relaxed_bare_face": "each element's outermost atom lies at a depth of 0.0 Å for N and 0.1 Å for Cr", "space_group_note": "The group is that without the spins. The cell was relaxed in a magnetic order of lower symmetry.", "hse06_gap_eV": 1.62, "r2scan_rvv10_gap_without_spin_orbit_coupling_eV": 0.29, "spin_orbit_coupling_included": false, "bare_ionisation_energy_eV": 4.92, "bare_electron_affinity_eV": 3.3}, "film": {"formula": "AuBr", "space_group": "P4_2/ncm", "lattice_lengths_A": [4.184, 4.184, 12.564], "face": "(001)", "cells_in_the_ending": 1, "outer_planes_before_relaxing": "Br, Au₂ at 2.0 Å", "on_the_relaxed_bare_face": "each element's outermost atom lies at a depth of 0.0 Å for Br and 2.0 Å for Au", "note": "The lattice lengths are the unstrained crystal's, and the bare levels the strained film's.", "hse06_gap_eV": 2.5, "r2scan_rvv10_gap_without_spin_orbit_coupling_eV": 1.82, "spin_orbit_coupling_included": true, "bare_ionisation_energy_eV": 5.82, "bare_electron_affinity_eV": 3.31}, "fit": "2 cells of AuBr(001) on 2 of CrN(100), with [1-10] along [01-1], in 34.4 Å² and 112 atoms; the film is strained by +0.9% and −2.5% in the plane and +1.2% along its normal", "values": {"valence_offset_eV": -0.76, "conduction_offset_eV": 0.13, "work_of_separation_J_per_m2": 0.44, "shortest_distance_across_A": 3.0, "interface_dipole_eV": 0.14, "alignment": "between types I and II, as the two conduction edges are nearly level"}, "standard_errors": {}, "definitions": {"valence_offset_eV": "The film's valence edge less the substrate's.", "conduction_offset_eV": "The film's conduction edge less the substrate's.", "work_of_separation_J_per_m2": "The energy to part the interface into two relaxed slabs, with the film still strained.", "shortest_distance_across_A": "The shortest distance between an atom of the substrate and one of the film.", "interface_dipole_eV": "How far joining raises the film's levels against the substrate's, from where a common vacuum level puts them."}, "search": ["the learned potential PET-MAD, with D3's dispersion, relaxed 32 placings, and has a work of separation of 0.49 J/m² for this one", "CrN ends, before relaxing and in one cell of its face, in Cr₂N₂, Cr₂N₂ at 2.1 Å", "AuBr ends, before relaxing and in one cell of its face, in Br, Au₂ at 2.0 Å", "the potential has no spin, and was given Al in place of Cr", "in the search, magnetic CrN kept its bulk's structure throughout"], "other_endings": [], "bonding": "shortest distance across 3.00 Å (Br–Cr, the film's atom first); contacts within 1.17 times their covalent radii and 0.7 Å of both atoms' shortest: Br–Cr 5.8 per nm² at 3.00 Å", "magnetism": ["bulk CrN is antiferromagnetic, with 2.8 µB on Cr, which came lowest from 3 collinear starts in VASP's r²SCAN before it was relaxed, by 23 meV for each magnetic atom; longer and non-collinear orders weren't tried, and the real crystal's may differ", "in our DFT code's spheres, which differ from VASP's, its magnetic atoms nearest the interface have 2.3 µB on Cr, against 2.3 µB on Cr at the bare face; inside the slab they have 2.4 µB on Cr", "CrN's cells are counted as magnetic ones, and its slab's moments needn't cancel", "with spins started as in the bulk, the joined cell has 0.0 µB, and its parts 0.0"], "moments_of_the_structures_atoms_bohr_magnetons": [2.42, -0.0, -2.42, 0.0, 2.35, 0.04, -2.35, -0.04, 2.37, -0.0, -2.37, 0.0, 2.36, -0.0, -2.36, 0.0, 2.36, 0.0, -2.36, -0.0, 2.36, 0.0, -2.36, -0.0, 2.37, 0.0, -2.37, -0.0, 2.35, 0.0, -2.35, -0.0, 2.36, -0.0, -2.35, 0.0, 2.31, -0.03, -2.3, 0.03, 2.32, -0.01, -2.31, 0.0, 2.42, -0.0, -2.42, 0.0, 2.35, 0.04, -2.35, -0.04, 2.37, -0.0, -2.37, 0.0, 2.36, -0.0, -2.36, 0.0, 2.36, 0.0, -2.36, -0.0, 2.36, 0.0, -2.36, -0.0, 2.37, 0.0, -2.37, -0.0, 2.35, 0.0, -2.35, -0.0, 2.35, -0.0, -2.36, 0.0, 2.3, -0.03, -2.31, 0.03, 2.31, -0.0, -2.32, 0.01, 0.0, 0.0, 0.0, 0.0, -0.0, 0.0, -0.0, -0.0, -0.0, -0.0, 0.0, -0.0, 0.0, 0.0, 0.0, -0.0, 0.0, -0.0, 0.0, 0.0, 0.0, 0.0, -0.0, 0.0], "structure": {"cell_A": [[0.0, 5.765, 0.0], [-5.971, 0.0, 0.0], [0.0, 0.0, 53.76]], "symbols": "Cr N Cr N Cr N Cr N Cr N Cr N Cr N Cr N Cr N Cr N Cr N Cr N Cr N Cr N Cr N Cr N Cr N Cr N Cr N Cr N Cr N Cr N Cr N Cr N Cr N Cr N Cr N Cr N Cr N Cr N Cr N Cr N Cr N Cr N Cr N Cr N Cr N Cr N Cr N Cr N Cr N Cr N Cr N Cr N Br Au Au Br Br Au Au Br Br Au Au Br Br Au Au Br Br Au Au Br Br Au Au Br", "substrate_atoms": 88, "positions_from_the_learned_potential_A": [[-0.0, 1.84, 6.68], [-1.49, 3.28, 6.68], [-0.0, 4.72, 6.68], [-1.49, 0.4, 6.68], [-1.49, 3.38, 8.76], [-0.0, 4.83, 8.76], [-1.49, 0.5, 8.76], [-0.0, 1.94, 8.76], [-0.0, 4.93, 10.83], [-1.49, 0.61, 10.83], [-0.0, 2.05, 10.83], [-1.49, 3.49, 10.83], [-1.49, 0.71, 12.9], [-0.0, 2.15, 12.9], [-1.49, 3.59, 12.9], [-0.0, 5.03, 12.9], [-0.0, 2.26, 14.97], [-1.49, 3.7, 14.97], [-0.0, 5.14, 14.97], [-1.49, 0.82, 14.97], [-1.49, 3.8, 17.05], [-0.0, 5.24, 17.05], [-1.49, 0.92, 17.05], [-0.0, 2.36, 17.05], [-0.0, 5.35, 19.12], [-1.49, 1.02, 19.12], [-0.0, 2.47, 19.12], [-1.49, 3.91, 19.12], [-1.49, 1.13, 21.19], [-0.0, 2.57, 21.19], [-1.49, 4.01, 21.19], [-0.0, 5.45, 21.19], [-0.0, 2.67, 23.26], [-1.49, 4.12, 23.26], [-0.0, 5.56, 23.26], [-1.49, 1.23, 23.26], [-1.49, 4.22, 25.34], [0.0, 5.66, 25.34], [-1.49, 1.34, 25.34], [-0.0, 2.78, 25.34], [-2.99, -0.0, 27.41], [-1.49, 1.44, 27.41], [-2.99, 2.88, 27.41], [-1.49, 4.32, 27.41], [-2.99, 1.84, 6.68], [-4.48, 3.28, 6.68], [-2.99, 4.72, 6.68], [-4.48, 0.4, 6.68], [-4.48, 3.38, 8.76], [-2.99, 4.83, 8.76], [-4.48, 0.5, 8.76], [-2.99, 1.94, 8.76], [-2.99, 4.93, 10.83], [-4.48, 0.61, 10.83], [-2.99, 2.05, 10.83], [-4.48, 3.49, 10.83], [-4.48, 0.71, 12.9], [-2.99, 2.15, 12.9], [-4.48, 3.59, 12.9], [-2.99, 5.03, 12.9], [-2.99, 2.26, 14.97], [-4.48, 3.7, 14.97], [-2.99, 5.14, 14.97], [-4.48, 0.82, 14.97], [-4.48, 3.8, 17.05], [-2.99, 5.24, 17.05], [-4.48, 0.92, 17.05], [-2.99, 2.36, 17.05], [-2.99, 5.35, 19.12], [-4.48, 1.02, 19.12], [-2.99, 2.47, 19.12], [-4.48, 3.91, 19.12], [-4.48, 1.13, 21.19], [-2.99, 2.57, 21.19], [-4.48, 4.01, 21.19], [-2.99, 5.45, 21.19], [-2.99, 2.67, 23.26], [-4.48, 4.12, 23.26], [-2.99, 5.56, 23.26], [-4.48, 1.23, 23.26], [-4.48, 4.22, 25.34], [-2.99, 5.66, 25.34], [-4.48, 1.34, 25.34], [-2.99, 2.78, 25.34], [0.0, 0.0, 27.41], [-4.48, 1.44, 27.41], [0.0, 2.88, 27.41], [-4.48, 4.32, 27.41], [-3.44, 2.87, 47.08], [-3.45, 1.43, 45.04], [-0.46, 1.42, 45.05], [-3.45, 5.75, 43.03], [-3.44, 2.87, 40.7], [-1.95, 5.75, 38.72], [-1.95, 2.87, 38.72], [-3.44, 5.75, 36.74], [-3.44, 2.86, 34.43], [-3.49, 1.42, 32.41], [-0.51, 1.42, 32.42], [-3.63, 5.74, 30.37], [-0.46, 5.75, 47.08], [-0.46, 4.31, 45.04], [-3.45, 4.3, 45.05], [-0.46, 2.87, 43.03], [-0.46, 5.75, 40.7], [-4.94, 2.87, 38.72], [-4.93, 5.75, 38.72], [-0.46, 2.86, 36.74], [-0.46, 5.74, 34.43], [-0.5, 4.31, 32.41], [-3.49, 4.3, 32.41], [-0.64, 2.86, 30.37]], "relaxed_positions_A": [[0.0, 1.84, 6.68], [-1.49, 3.28, 6.68], [0.0, 4.72, 6.68], [-1.49, 0.4, 6.68], [-1.49, 3.38, 8.76], [0.0, 4.83, 8.76], [-1.49, 0.5, 8.76], [0.0, 1.94, 8.76], [0.0, 4.93, 10.83], [-1.49, 0.61, 10.83], [0.0, 2.05, 10.83], [-1.49, 3.49, 10.83], [-1.49, 0.71, 12.9], [0.0, 2.15, 12.9], [-1.49, 3.59, 12.9], [0.0, 5.03, 12.9], [0.0, 2.26, 14.97], [-1.49, 3.7, 14.97], [0.0, 5.14, 14.97], [-1.49, 0.82, 14.97], [-1.49, 3.8, 17.05], [0.0, 5.24, 17.05], [-1.49, 0.92, 17.05], [0.0, 2.36, 17.05], [0.0, 5.35, 19.12], [-1.49, 1.02, 19.12], [0.0, 2.47, 19.12], [-1.49, 3.91, 19.12], [-1.49, 1.13, 21.19], [0.0, 2.57, 21.19], [-1.49, 4.01, 21.19], [0.0, 5.45, 21.19], [0.0, 2.67, 23.25], [-1.49, 4.11, 23.25], [0.0, 5.55, 23.25], [-1.49, 1.23, 23.25], [-1.49, 4.23, 25.34], [0.01, 5.65, 25.35], [-1.49, 1.35, 25.34], [0.0, 2.77, 25.36], [-2.97, 0.01, 27.36], [-1.49, 1.43, 27.37], [-2.98, 2.9, 27.33], [-1.49, 4.33, 27.37], [-2.99, 1.84, 6.68], [-4.48, 3.28, 6.68], [-2.99, 4.72, 6.68], [-4.48, 0.4, 6.68], [-4.48, 3.38, 8.76], [-2.99, 4.83, 8.76], [-4.48, 0.5, 8.76], [-2.99, 1.94, 8.76], [-2.99, 4.93, 10.83], [-4.48, 0.61, 10.83], [-2.99, 2.05, 10.83], [-4.48, 3.49, 10.83], [-4.48, 0.71, 12.9], [-2.99, 2.15, 12.9], [-4.48, 3.59, 12.9], [-2.99, 5.03, 12.9], [-2.99, 2.26, 14.97], [-4.48, 3.7, 14.97], [-2.99, 5.14, 14.97], [-4.48, 0.82, 14.97], [-4.48, 3.8, 17.05], [-2.99, 5.24, 17.05], [-4.48, 0.92, 17.05], [-2.99, 2.36, 17.05], [-2.99, 5.35, 19.12], [-4.48, 1.02, 19.12], [-2.99, 2.47, 19.12], [-4.48, 3.91, 19.12], [-4.48, 1.13, 21.19], [-2.99, 2.57, 21.19], [-4.48, 4.01, 21.19], [-2.99, 5.45, 21.19], [-2.98, 2.67, 23.25], [-4.48, 4.11, 23.25], [-2.98, 5.55, 23.25], [-4.48, 1.23, 23.25], [-4.47, 4.23, 25.34], [-2.98, 5.65, 25.36], [-4.47, 1.35, 25.34], [-2.98, 2.76, 25.35], [0.01, 0.02, 27.33], [-4.47, 1.44, 27.37], [0.01, 2.9, 27.36], [-4.47, 4.32, 27.37], [-3.44, 2.87, 47.03], [-3.45, 1.43, 45.0], [-0.46, 1.42, 45.0], [-3.45, 5.75, 42.98], [-3.44, 2.87, 40.66], [-1.95, 5.75, 38.68], [-1.95, 2.87, 38.67], [-3.44, 5.75, 36.69], [-3.44, 2.86, 34.33], [-3.51, 1.42, 32.31], [-0.52, 1.43, 32.31], [-3.71, 5.75, 30.26], [-0.46, 5.75, 47.03], [-0.46, 4.31, 45.0], [-3.45, 4.3, 45.0], [-0.46, 2.86, 42.98], [-0.46, 5.75, 40.66], [-4.94, 2.87, 38.68], [-4.93, 5.75, 38.67], [-0.46, 2.86, 36.69], [-0.45, 5.75, 34.33], [-0.52, 4.3, 32.31], [-3.51, 4.31, 32.31], [-0.72, 2.87, 30.27]], "largest_force_eV_per_A": 0.057}, "notes_on_the_results": {"warnings": ["The calculated cell of AuBr differs in shape from its measured one by over 5%, so the fit and the strains may not be the real crystal's."]}, "run_times": ["structure search with the learned potential PET-MAD and D3 (112 atoms): 140 s on 16 vCPUs (AMD EPYC).", "r²SCAN+rVV10 potentials and edges of a bulk crystal in our DFT code, 2 runs (4 to 8 atoms): 5 s each on 16 vCPUs (AMD EPYC).", "HSE06 band edges of a bulk crystal in our DFT code, 2 runs (4 to 8 atoms): 9 to 26 s each on 16 vCPUs (AMD EPYC, Intel Xeon).", "r²SCAN+rVV10 relaxation of a slab in our DFT code, 3 runs (24 to 112 atoms): 16 to 1,933 s each on 16 vCPUs (AMD EPYC).", "r²SCAN+rVV10 single point of a slab in our DFT code, 3 runs (24 to 112 atoms): 20 to 323 s each on 16 vCPUs (AMD EPYC, Intel Xeon)."]}